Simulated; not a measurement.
{"formula": "Ca3In2Br8", "space_group": "C2/m", "property": "spin–orbit splittings at the band edges", "method": {"name": "r²SCAN with spin–orbit coupling", "program": "dft", "known_error": "In our tests on 11 semiconductors with no atom heavier than tellurium, r²SCAN's split-off energies were typically 5% under the measured ones (in Carrier and Wei, arXiv:cond-mat/0403409), while its gaps are usually too narrow, and its spin splittings have had only one test against measurement (Sakano et al., arXiv:1205.3005)."}, "notes": ["The bands, and so the gap, were made self-consistent with spin–orbit coupling, with no atom moved.", "The crystal has an inversion, which with time reversal keeps every level twofold, so no band's spins are split.", "Coordinates of k are in the reciprocal axes of the conventional cell.", "The remaining notes are on the crystal's structure and ground state.", "The gap of a halide in r²SCAN+rVV10 is typically 25 to 35% too narrow, by our tests."], "structure": {"cell": {"a": 15.843, "b": 8.438, "c": 7.337, "beta": 108.14}, "sites": [["Ca", "2a", 0, 0, 0], ["Ca", "4h", 0, 0.258, 0.5], ["In", "4i", 0.2697, 0, 0.839], ["Br", "4i", 0.1044, 0, 0.4034], ["Br", "4i", 0.3843, 0, 0.5523], ["Br", "8j", 0.1065, 0.2374, 0.898]], "relaxed_in": "r²SCAN+rVV10", "starting_structure": "a calculated one from the Alexandria database"}, "values": {"r²SCAN_gap_without_the_coupling_eV": 3.84, "r²SCAN_gap_with_the_coupling_eV": 3.78, "valence_top_at": "near k = (1, 0.25, 0)", "conduction_bottom_at": "zone-boundary point k = (1, 0, 0)", "valence_spin_splitting_meV": 0, "valence_spin_splitting_coefficient_α_eV_Å": 0, "conduction_spin_splitting_meV": 0, "conduction_spin_splitting_coefficient_α_eV_Å": 0}, "ground_state": {"method": "r²SCAN+rVV10", "program": "dft", "energy_above_hull_meV_per_atom": 40, "magnetic_order": "none"}, "notes_on_the_results": {"notes": ["Without the coupling, neither edge is a threefold level that lies clear of the other bands, so no split-off energy is given."]}, "run_times": {"this_property": ["r²SCAN single point (13 atoms, 24 k-points): 12 s on 4 vCPUs (Intel Xeon).", "r²SCAN single point (13 atoms, 100 k-points): 10 s on 16 vCPUs (Intel Xeon).", "r²SCAN single point with band energies (13 atoms, 24 k-points, bands at 66 k-points): 18 s on 16 vCPUs (Intel Xeon).", "r²SCAN single point with band energies (13 atoms, 24 k-points, bands at 29 k-points): 25 s on 4 vCPUs (Intel Xeon).", "r²SCAN+SOC single point with band energies (13 atoms, 24 k-points, with a search for the band edges over many further k-points): 68 s on 16 vCPUs (Intel Xeon).", "Together these used 28 vCPU-minutes."]}}